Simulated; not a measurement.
{"formula": "TiTa3B8", "space_group": "P6/mmm", "property": "optical response and colour of a metal", "method": {"name": "r²SCAN", "program": "dft", "known_error": "In our tests on 21 metals, its reflectance near 633 nm missed the measured one by 4 percentage points in the median, but by 19 to 28 in copper, TiN and AuAl₂, and in an earlier test by 38 in VN."}, "notes": ["The spectrum is that of independent particles, without local fields or spin–orbit coupling. The free electrons' damping isn't calculated, but taken as 0.1 eV. The transitions between bands are smeared by 0.1 eV, and their lifetimes, which would smooth peaks and dips, are left out.", "A reflectance is a flat surface's at normal incidence, and the colour is that of its mirror reflection in daylight. They and ε are means over polarisations. The film is free-standing and has that mean ε, and the sunlight is AM1.5G. The sphere is far smaller than the wavelength, and a value for a range is a mean over photon energy.", "The lowest plasmon is taken as the first energy at which ε₁ rises through zero with an ε₂ under 2, or under 5 if that zero is sharp. The strongest peak of energy loss can lie far higher. Over 8 eV ε₁ often grazes zero, so the plasmon can be many eV wide, and another zero could have counted. Its energy hasn't been tested against measurement."], "values": {"unscreened_plasma_energy_of_free_electrons_eV": 7.38, "least_unscreened_plasma_energy_over_polarisations_eV": 6.92, "polarisation_of_plasmon_and_onset": "none, as they are those of the mean ε", "lowest_plasmon_eV": 23.81, "interband_onset_eV": null, "reflectance_percent": {"450 nm": 56, "550 nm": 66, "633 nm": 66, "650 nm": 67}, "permittivity_at_633_nm": {"ε1": -11, "ε2": 19}, "interband_ε2": {"0.5 eV": 93, "0.75 eV": 41, "1 eV": 30, "1.25 eV": 24, "1.5 eV": 19, "2 eV": 18, "3 eV": 8.4, "5 eV": 9.1}, "plasmonic_quality_−ε1/ε2_at_633_nm": 0.59, "colour_CIELAB": {"L*": 85, "a*": -3, "b*": 9, "C*": 9}, "sunlight_absorbed_by_an_opaque_piece_percent": 28, "daylight_through_a_10_nm_film_percent": 25, "width_of_hyperbolic_range_eV": 0.0, "absorption_of_a_small_sphere_in_water_um2_per_um3": {"400 to 700 nm": 21, "700 to 1350 nm": 3.3}, "mean_interband_ε2_from_800_to_2500_nm": 35}, "structure": {"cell": {"a": 3.078, "c": 13.107}, "sites": [["Ti", "1a", 0, 0, 0], ["Ta", "1b", 0, 0, 0.5], ["Ta", "2e", 0, 0, 0.2486], ["B", "4h", "1/3", "2/3", 0.1203], ["B", "4h", "1/3", "2/3", 0.3736]], "relaxed_in": "r²SCAN", "starting_structure": "a calculated one, made by putting other elements into a structure from the Materials Project or the Crystallography Open Database and relaxing it with the learned potential PET-OMat"}, "ground_state": {"method": "r²SCAN", "program": "dft", "energy_above_hull_meV_per_atom": 39, "magnetic_order": "none"}, "notes_on_the_results": {"notes": ["The free electrons' plasma energy is 7.38 eV (7.6 across c and 6.9 along c). The mean ε₁ first rises through zero at 3.36 eV, but with an ε₂ of 8.9 that is too damped to count as a plasmon. The lowest zero that is sharp, or has little loss, is the plasmon at 23.81 eV.", "The mean ε₂ of the transitions between bands is already over 1 at 0.3 eV, the lowest energy that is looked at, so no onset is given. A clear window, in which it stays under 1 just above the plasmon, is looked for only where the plasmon lies under 5 eV.", "At 633 nm, depending on the polarisation, it reflects 65% across c and 69% along c, a contrast of 4 points.", "The absorption of a small sphere of it in water has no strong, clear peak between 0.5 and 5 eV, but rises to 42 μm² per μm³ by 5 eV. The sphere's plasmon needs ε₁ near −3.5 and a small ε₂.", "From 5.63 eV to 7.08 eV, ε₁ is negative for one polarisation and positive for another, and that is the widest of several such stretches. But to count as hyperbolic it has to be larger in size than ε₂ in both, and no such range is 0.05 eV wide. Within that stretch it comes nearest at 5.88 eV, where ε is 2.6 + 9.0i across c and −3.0 + 9.7i along c."]}, "run_times": {"this_property": ["r²SCAN single point with independent-particle optics (12 atoms, 784 k-points, 102 bands, k·p interpolation between the k-points): 94 s on 4 vCPUs (AMD EPYC)."]}}